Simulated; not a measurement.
{"formula": "CaNiGe", "space_group": "I4_1md", "property": "electric field gradients and quadrupole couplings", "method": {"name": "r²SCAN", "program": "our DFT code", "known_error": "In our tests on 74 crystals, 83 quadrupole couplings of various elements lay typically 10% from the measured ones, and within 25% four times in five, though small ones can be far off."}, "notes": ["The gradients are for atoms at rest. Vzz is the tensor's principal value of largest size. A coupling is the size of eQVzz/h, for the isotope's tabulated quadrupole moment Q (Stone, IAEA, INDC(NDS)-0833, 2021).", "The gradient at Ni is less sure than the known error says. In our repeats of gradients over 0.3 × 10²¹ V/m² that passed our other checks, our DFT code's and VASP's sizes differed by over a quarter at 17 of 48 sites of Ni and 12 of 44 of Ir, against 4% of all others."], "caution": "Some of these results are doubtful; see the notes after them.", "structure": {"cell": {"a": 4.217, "c": 13.262}, "sites": [["Ca", "4a", 0, 0, 0], ["Ni", "4a", 0, 0, 0.4074], ["Ge", "4a", 0, 0, 0.5813]], "relaxed_in": "r²SCAN", "starting_structure": "a calculated one from the Alexandria database"}, "values": {"sites": {"Ca": {"Vzz_1e21_V_per_m2": -0.63, "asymmetry": 0.25, "Vzz_axis": "at right angles to c", "isotope": "43Ca", "quadrupole_coupling_size_MHz": 0.623, "highest_NQR_line_MHz": 0.133}, "Ni": {"Vzz_1e21_V_per_m2": -3.02, "asymmetry": 0.67, "isotope": "61Ni", "quadrupole_coupling_size_MHz": 11.8, "highest_NQR_line_MHz": 6.34}, "Ge": {"Vzz_1e21_V_per_m2": -8.76, "asymmetry": 0.88, "isotope": "73Ge", "quadrupole_coupling_size_MHz": 41.5, "highest_NQR_line_MHz": 6.46}}}, "ground_state": {"method": "r²SCAN", "program": "our DFT code", "energy_above_hull_meV_per_atom": 48, "magnetic_order": "none"}, "notes_on_the_results": {"notes": ["At Ni and Ge, a coarser mesh of k-points may change the gradient by up to a quarter, or by 0.04 × 10²¹ V/m² where it is small.", "Where the asymmetry is near 1, Vzz's sign and axis say little.", "The remaining notes are on the crystal's structure and ground state.", "The crystal lies 48 meV per atom above another structure of this formula, one from Alexandria in space group P2_1/c.", "Another structure of this formula, one from the Materials Project in space group P4/nmm, lies 26 meV per atom below the crystal."]}, "run_times": {"this_property": ["Our DFT code, r²SCAN single point with electric field gradients (6 atoms, 4,000 k-points): 19 s on 16 vCPUs (Intel Xeon).", "Our DFT code, r²SCAN single point with electric field gradients (6 atoms, 1,728 k-points): 27 s on 4 vCPUs (AMD EPYC).", "Together these used 6.9 vCPU-minutes."]}}